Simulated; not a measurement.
{"material": "amorphous Al₀.₅Zr₀.₅O₁.₂₇N₀.₃₂ on monolayer MoTe₂", "family": "amorphous insulators on monolayer channels", "design": {"channel": "MoTe2", "host": "Al", "guest": "Zr", "share": 0.5, "nitrogen": 0.2}, "what": "one periodic stack of amorphous Al₀.₅Zr₀.₅O₁.₂₇N₀.₃₂ and monolayer MoTe₂, with two interfaces", "formula": "Al30Mo12Zr30H8N20O79Te24", "method": "A stack is periodic, with one perfect trigonal prismatic sheet of 12 formula units between the two faces of a film of the insulator. The film was melted and quenched alone by the learned potential PET-MAD, with every mass set to 25 u, and four hydrogens on each face, which extra anions balance (two H₂O in an oxide). Restraints kept it within 21 Å, the anions apart, and each hydrogen on an anion near its face. That potential, with D3's dispersion, laid the sheet on the film and set the stack's height. Then r²SCAN+rVV10 relaxed its atoms for up to about eight steps at Γ, and r²SCAN at one other k-point lined up the sheet and the film's middle by the potentials at their atoms. The insulator's edges are medians over 6 cells of the glass alone, which PET-MAD quenched and r²SCAN relaxed. They are from PBE0 with 1/ε∞ of exact exchange, in one snapshot of PET-MAD's zero-point and 300 K vibrations. The sheet is cut from the 2H crystal, as r²SCAN+rVV10 relaxes that. Its edges are the free sheet's in HSE06, each moved as spin–orbit coupling moves r²SCAN's. The code is our DFT code, but for the crystal, the spin–orbit shifts and the glass's ε∞, which are VASP's.", "check_against_measurements": {"summary": "This method failed its check, against 20 barriers for holes by photoemission on MoS₂ and WS₂ of one or more layers. A change of insulator was 1.31 eV off (root mean square), where 0.5 was allowed and predicting no change gives 1.28. The values were 1.0 eV off, and the worst, one each of TiO₂ and ZnO, 2.5 eV. Three changes of channel on silica were 0.95 eV off, against 0.57. Six conduction edges by internal photoemission were from 0.4 eV too low to 1.4 eV too high. These figures are from before hydrogen was tethered to the anions in the melt. The channel's gap, which the barrier for electrons subtracts, is unchecked, as are the density, the permittivity and the bonds.", "properties": {}}, "caveats": ["The barriers rest on the dipoles of the film's faces, which the potential and the assumed amount of hydrogen set, and the standard errors leave that out. The potential feels no long-range field, and nothing keeps a film unpolarised. So a stack's barriers are for the film's middle, between faces whose own can differ by 2 eV. An insulator that is grown on a sheet may meet it quite differently, and its screening of the sheet's gap isn't included.", "A stack has a gap if r²SCAN gives it over 0.3 eV at its one k-point. The others are averaged in, and the mean is unsound if they are the majority.", "By our own rule, a cell is partly crystallised if its cations' strongest Bragg peak is over half a perfect crystal's. Glassy ones have 0.15 to 0.4 of it, and some lie between.", "The hybrid's gaps of these glasses can miss those of real films by about 2 eV either way. Silica's is 9.9 eV against a measured 8.9 (Afanas'ev and Stesmans, 2000).", "The quick quench leaves defects in some films, such as molecules of water, or silicon with under four anions."], "this_stack": {"electron_barrier_ev": 0.939, "hole_barrier_ev": 2.612, "r2scan_gap_at_one_k_point_ev": 0.117}, "mean_of_all_stacks": {"electron_barrier_ev": 1.248, "hole_barrier_ev": 2.3, "percent_with_a_gap": 93.75}, "partly_crystallised": false, "strongest_bragg_peak_of_the_cations": 0.184, "closest_pair_across_without_hydrogen": {"atoms": "Te–O", "angstrom": 3.05}, "hydrogens_on_no_anion": 0, "oxygens_with_two_or_more_hydrogens": 0, "quench_ps": 14.1, "structure_from_learned_potential": {"lattice_angstrom": [[12.271, 0.0, 0.0], [-6.135, 10.627, 0.0], [0.0, 0.0, 25.927]], "sites_fractional": [["Mo", 0.1796, 0.6522, 0.064], ["Te", 0.8487, 0.3217, 0.9964], ["Te", 0.8494, 0.3203, 0.1353], ["Mo", 0.3468, 0.9859, 0.0643], ["Te", 0.0126, 0.651, 0.9951], ["Te", 0.0168, 0.6564, 0.1346], ["Mo", 0.182, 0.1539, 0.0644], ["Te", 0.8486, 0.8211, 0.9929], ["Te", 0.8488, 0.8217, 0.1309], ["Mo", 0.3482, 0.4882, 0.0647], ["Te", 0.0167, 0.1562, 0.9948], ["Te", 0.0144, 0.1532, 0.1333], ["Mo", 0.5157, 0.8206, 0.0634], ["Te", 0.1813, 0.4864, 0.995], ["Te", 0.1813, 0.4878, 0.1342], ["Mo", 0.5143, 0.3208, 0.0659], ["Te", 0.1829, 0.9882, 0.9945], ["Te", 0.1809, 0.9864, 0.1334], ["Mo", 0.6815, 0.6542, 0.0633], ["Te", 0.3492, 0.3217, 0.9959], ["Te", 0.3467, 0.3208, 0.1341], ["Mo", 0.8487, 0.9887, 0.063], ["Te", 0.5141, 0.6527, 0.9943], ["Te", 0.516, 0.6551, 0.1331], ["Mo", 0.6833, 0.1547, 0.0655], ["Te", 0.3468, 0.8196, 0.9947], ["Te", 0.3474, 0.8168, 0.132], ["Mo", 0.8499, 0.4874, 0.0665], ["Te", 0.5161, 0.1537, 0.9973], ["Te", 0.5146, 0.153, 0.134], ["Mo", 0.0159, 0.8206, 0.0632], ["Te", 0.6837, 0.4848, 0.9973], ["Te", 0.6815, 0.4892, 0.1342], ["Mo", 0.0155, 0.3212, 0.065], ["Te", 0.6816, 0.9893, 0.9949], ["Te", 0.6821, 0.9861, 0.1333], ["N", 0.11, 0.8332, 0.2752], ["O", 0.8788, 0.8637, 0.7484], ["O", 0.0428, 0.5133, 0.7772], ["Zr", 0.5816, 0.202, 0.7139], ["N", 0.3884, 0.058, 0.7142], ["Zr", 0.7276, 0.7645, 0.7039], ["Al", 0.7437, 0.0755, 0.3249], ["Zr", 0.3953, 0.3485, 0.5226], ["Zr", 0.4187, 0.609, 0.5984], ["Zr", 0.5057, 0.6898, 0.4755], ["N", 0.4558, 0.06, 0.6637], ["O", 0.7498, 0.3863, 0.7409], ["O", 0.2155, 0.8519, 0.6527], ["Al", 0.2437, 0.8048, 0.2695], ["O", 0.1479, 0.8153, 0.5025], ["N", 0.4411, 0.9407, 0.5371], ["N", 0.3191, 0.8758, 0.334], ["O", 0.2847, 0.5424, 0.6612], ["O", 0.612, 0.9301, 0.6279], ["Al", 0.2621, 0.7754, 0.3884], ["Al", 0.9134, 0.8779, 0.4867], ["Al", 0.2053, 0.9734, 0.4776], ["O", 0.0235, 0.4001, 0.6361], ["Zr", 0.4289, 0.9224, 0.7639], ["O", 0.538, 0.4164, 0.3648], ["Al", 0.7126, 0.2226, 0.415], ["O", 0.103, 0.7493, 0.3868], ["Al", 0.1258, 0.0851, 0.7844], ["O", 0.294, 0.0623, 0.5336], ["Zr", 0.1306, 0.0502, 0.5693], ["O", 0.7256, 0.5527, 0.6078], ["O", 0.8851, 0.3567, 0.405], ["O", 0.3555, 0.292, 0.703], ["O", 0.81, 0.8073, 0.2605], ["N", 0.995, 0.8965, 0.3515], ["O", 0.101, 0.7363, 0.861], ["O", 0.0818, 0.4473, 0.5466], ["Zr", 0.1008, 0.4626, 0.7148], ["N", 0.0795, 0.0102, 0.4921], ["Zr", 0.9305, 0.7648, 0.2961], ["O", 0.8667, 0.7051, 0.8239], ["O", 0.5275, 0.6621, 0.6627], ["Zr", 0.4498, 0.2054, 0.3966], ["O", 0.5355, 0.1158, 0.4365], ["O", 0.3778, 0.9507, 0.2429], ["O", 0.0895, 0.7854, 0.7644], ["O", 0.3169, 0.7137, 0.5974], ["Al", 0.7209, 0.3266, 0.8062], ["O", 0.8609, 0.8931, 0.5489], ["O", 0.7406, 0.0985, 0.3935], ["O", 0.5437, 0.7603, 0.5525], ["N", 0.3299, 0.9819, 0.8231], ["O", 0.3003, 0.1443, 0.6271], ["Al", 0.4355, 0.3113, 0.6374], ["O", 0.0103, 0.5629, 0.4655], ["Zr", 0.8712, 0.867, 0.8221], ["Al", 0.2888, 0.3964, 0.6772], ["Zr", 0.871, 0.736, 0.5887], ["O", 0.1088, 0.6094, 0.6807], ["O", 0.8613, 0.1909, 0.6021], ["O", 0.6582, 0.4418, 0.5077], ["Al", 0.7637, 0.1926, 0.5478], ["N", 0.8123, 0.0147, 0.6891], ["Al", 0.5573, 0.9082, 0.5647], ["Al", 0.4506, 0.0153, 0.3052], ["Al", 0.1554, 0.8735, 0.8236], ["O", 0.697, 0.5997, 0.7322], ["O", 0.6476, 0.2931, 0.3753], ["O", 0.3578, 0.7703, 0.7113], ["O", 0.6758, 0.7361, 0.84], ["O", 0.5966, 0.7709, 0.7498], ["Al", 0.9772, 0.4838, 0.5904], ["Zr", 0.2792, 0.7596, 0.5229], ["N", 0.6133, 0.0351, 0.7488], ["Al", 0.3619, 0.3573, 0.769], ["O", 0.7892, 0.5369, 0.4153], ["O", 0.0039, 0.1232, 0.7783], ["O", 0.5845, 0.3458, 0.6639], ["O", 0.2724, 0.0409, 0.418], ["N", 0.7869, 0.4709, 0.8428], ["O", 0.4419, 0.5277, 0.5303], ["O", 0.5088, 0.4411, 0.7931], ["O", 0.7646, 0.2085, 0.4788], ["Al", 0.1877, 0.5558, 0.3127], ["N", 0.1225, 0.3795, 0.4372], ["O", 0.2441, 0.6265, 0.3775], ["Al", 0.0013, 0.6748, 0.5052], ["Zr", 0.9631, 0.5636, 0.3846], ["Al", 0.6632, 0.023, 0.6825], ["O", 0.3327, 0.8532, 0.4458], ["Al", 0.2837, 0.1184, 0.695], ["O", 0.8485, 0.3725, 0.5462], ["Al", 0.8655, 0.2901, 0.658], ["O", 0.5544, 0.2234, 0.7952], ["O", 0.1356, 0.2854, 0.6611], ["Al", 0.913, 0.974, 0.3752], ["O", 0.0262, 0.4934, 0.3312], ["O", 0.7924, 0.9579, 0.3286], ["O", 0.6245, 0.1877, 0.5711], ["O", 0.4854, 0.2889, 0.5739], ["Zr", 0.8091, 0.9793, 0.6026], ["Zr", 0.4336, 0.0837, 0.5859], ["O", 0.0427, 0.8882, 0.6094], ["O", 0.6096, 0.5992, 0.4498], ["O", 0.7616, 0.9649, 0.821], ["O", 0.3869, 0.4207, 0.6212], ["O", 0.5739, 0.8888, 0.4585], ["Al", 0.4815, 0.4687, 0.4146], ["N", 0.2955, 0.456, 0.7463], ["O", 0.7104, 0.1832, 0.671], ["Al", 0.6956, 0.4529, 0.3608], ["Zr", 0.0042, 0.1182, 0.6956], ["N", 0.834, 0.5601, 0.3197], ["O", 0.1762, 0.4088, 0.3188], ["O", 0.4629, 0.8154, 0.8146], ["O", 0.0051, 0.0908, 0.6117], ["Al", 0.4045, 0.1616, 0.8258], ["O", 0.7702, 0.8021, 0.6301], ["Zr", 0.8135, 0.1211, 0.776], ["Zr", 0.4185, 0.6458, 0.7243], ["N", 0.9635, 0.1949, 0.5069], ["O", 0.232, 0.6603, 0.2629], ["O", 0.9399, 0.2697, 0.7175], ["Zr", 0.767, 0.0264, 0.4605], ["N", 0.3227, 0.6455, 0.4853], ["O", 0.6025, 0.0509, 0.3035], ["Zr", 0.6642, 0.5599, 0.8288], ["O", 0.2879, 0.1998, 0.7969], ["Zr", 0.7593, 0.51, 0.6851], ["Al", 0.6101, 0.8265, 0.8145], ["Zr", 0.9795, 0.6164, 0.8139], ["Zr", 0.0744, 0.8403, 0.6905], ["Al", 0.4815, 0.9671, 0.4649], ["O", 0.9939, 0.6297, 0.5709], ["Zr", 0.0994, 0.2031, 0.4603], ["Al", 0.2581, 0.5373, 0.4283], ["Al", 0.25, 0.731, 0.6567], ["Zr", 0.1856, 0.9418, 0.3445], ["N", 0.8735, 0.7108, 0.5028], ["O", 0.3905, 0.1181, 0.3286], ["Zr", 0.9671, 0.3715, 0.4777], ["O", 0.0109, 0.1421, 0.3899], ["O", 0.4064, 0.5566, 0.4134], ["N", 0.1218, 0.0339, 0.7152], ["Zr", 0.0587, 0.2851, 0.5804], ["O", 0.882, 0.2079, 0.3062], ["O", 0.8383, 0.4229, 0.6382], ["N", 0.8331, 0.9172, 0.4383], ["O", 0.7124, 0.0194, 0.541], ["O", 0.5802, 0.4976, 0.8947], ["Al", 0.736, 0.5795, 0.4701], ["O", 0.7929, 0.2371, 0.8168], ["N", 0.3867, 0.3112, 0.4477], ["O", 0.2034, 0.2557, 0.5424], ["Zr", 0.0141, 0.3125, 0.3535], ["Zr", 0.6886, 0.3851, 0.573], ["O", 0.0741, 0.962, 0.8303], ["O", 0.9034, 0.6956, 0.6711], ["O", 0.4262, 0.2297, 0.8857], ["H", 0.8502, 0.5189, 0.2885], ["H", 0.4126, 0.9812, 0.2092], ["H", 0.7971, 0.8144, 0.2243], ["H", 0.7892, 0.9046, 0.299], ["H", 0.7835, 0.4587, 0.882], ["H", 0.355, 0.958, 0.8574], ["H", 0.518, 0.4078, 0.8957], ["H", 0.463, 0.2051, 0.913]]}, "structure_after_r2scan": {"lattice_angstrom": [[12.271, 0.0, 0.0], [-6.135, 10.627, 0.0], [0.0, 0.0, 25.927]], "sites_fractional": [["Mo", 0.207, 0.6421, 0.0625], ["Te", 0.8792, 0.3142, 0.9945], ["Te", 0.8793, 0.3126, 0.1323], ["Mo", 0.376, 0.9805, 0.062], ["Te", 0.0425, 0.6427, 0.9926], ["Te", 0.0454, 0.648, 0.1328], ["Mo", 0.2084, 0.1438, 0.0624], ["Te", 0.8777, 0.8129, 0.9926], ["Te", 0.879, 0.8132, 0.1281], ["Mo", 0.3774, 0.4843, 0.0635], ["Te", 0.0455, 0.1478, 0.9922], ["Te", 0.0438, 0.1453, 0.1321], ["Mo", 0.5488, 0.8157, 0.0624], ["Te", 0.2114, 0.4797, 0.9926], ["Te", 0.2102, 0.4799, 0.1334], ["Mo", 0.5457, 0.3144, 0.0633], ["Te", 0.2116, 0.9803, 0.9916], ["Te", 0.2097, 0.9787, 0.1316], ["Mo", 0.708, 0.6432, 0.0614], ["Te", 0.3766, 0.3162, 0.9957], ["Te", 0.3761, 0.3134, 0.1316], ["Mo", 0.8776, 0.9832, 0.0613], ["Te", 0.5434, 0.6481, 0.9928], ["Te", 0.5465, 0.6487, 0.1322], ["Mo", 0.712, 0.1445, 0.0629], ["Te", 0.3767, 0.8117, 0.9938], ["Te", 0.3774, 0.8111, 0.1296], ["Mo", 0.8784, 0.481, 0.0641], ["Te", 0.5461, 0.1469, 0.9945], ["Te", 0.5447, 0.1459, 0.1316], ["Mo", 0.048, 0.8125, 0.061], ["Te", 0.7129, 0.4778, 0.9939], ["Te", 0.7107, 0.481, 0.1328], ["Mo", 0.0475, 0.3135, 0.0628], ["Te", 0.7112, 0.9809, 0.9917], ["Te", 0.7131, 0.9802, 0.1326], ["N", 0.0994, 0.8301, 0.2757], ["O", 0.8575, 0.862, 0.7484], ["O", 0.0168, 0.5232, 0.7749], ["Zr", 0.5826, 0.2107, 0.7163], ["N", 0.3887, 0.0562, 0.7147], ["Zr", 0.7005, 0.7714, 0.7053], ["Al", 0.7339, 0.0741, 0.3257], ["Zr", 0.3941, 0.3495, 0.523], ["Zr", 0.4123, 0.6085, 0.6007], ["Zr", 0.4967, 0.6871, 0.4772], ["N", 0.4573, 0.0721, 0.6657], ["O", 0.7403, 0.394, 0.7433], ["O", 0.2357, 0.8828, 0.6387], ["Al", 0.234, 0.8024, 0.2699], ["O", 0.1398, 0.8168, 0.5006], ["N", 0.4313, 0.9385, 0.5363], ["N", 0.3087, 0.8738, 0.3339], ["O", 0.2697, 0.5369, 0.6598], ["O", 0.6036, 0.9363, 0.627], ["Al", 0.2526, 0.7733, 0.3885], ["Al", 0.9035, 0.8766, 0.4877], ["Al", 0.1966, 0.9754, 0.4782], ["O", 0.0267, 0.4121, 0.6366], ["Zr", 0.4334, 0.9301, 0.7682], ["O", 0.5279, 0.4144, 0.3649], ["Al", 0.703, 0.2203, 0.4156], ["O", 0.0939, 0.7481, 0.387], ["Al", 0.1232, 0.0852, 0.783], ["O", 0.2876, 0.0647, 0.533], ["Zr", 0.1278, 0.0533, 0.5716], ["O", 0.7239, 0.5566, 0.6072], ["O", 0.874, 0.3541, 0.4049], ["O", 0.3619, 0.2821, 0.7036], ["O", 0.8088, 0.8176, 0.2574], ["N", 0.9868, 0.8964, 0.3508], ["O", 0.0924, 0.7443, 0.8626], ["O", 0.0697, 0.4417, 0.5451], ["Zr", 0.101, 0.5046, 0.7137], ["N", 0.0695, 0.0095, 0.4944], ["Zr", 0.9215, 0.7669, 0.2947], ["O", 0.8519, 0.7047, 0.8207], ["O", 0.5171, 0.6736, 0.6634], ["Zr", 0.4413, 0.2042, 0.3964], ["O", 0.5264, 0.1123, 0.4353], ["O", 0.3665, 0.9482, 0.2424], ["O", 0.0867, 0.7929, 0.764], ["O", 0.3221, 0.7227, 0.5975], ["Al", 0.7189, 0.3335, 0.8088], ["O", 0.8391, 0.8844, 0.5478], ["O", 0.7334, 0.0975, 0.3944], ["O", 0.5396, 0.7598, 0.5525], ["N", 0.3245, 0.9848, 0.8247], ["O", 0.2919, 0.1413, 0.6268], ["Al", 0.4314, 0.3108, 0.6389], ["O", 0.0011, 0.5619, 0.4647], ["Zr", 0.8655, 0.875, 0.8208], ["Al", 0.2774, 0.3949, 0.6772], ["Zr", 0.8617, 0.7385, 0.59], ["O", 0.1224, 0.6616, 0.6803], ["O", 0.8587, 0.1989, 0.6022], ["O", 0.6399, 0.4398, 0.5109], ["Al", 0.7532, 0.1921, 0.5493], ["N", 0.8002, 0.0114, 0.6882], ["Al", 0.5472, 0.9051, 0.564], ["Al", 0.4395, 0.0139, 0.3049], ["Al", 0.1506, 0.8782, 0.8233], ["O", 0.6856, 0.6083, 0.7253], ["O", 0.6386, 0.2926, 0.3764], ["O", 0.3749, 0.8007, 0.7092], ["O", 0.6707, 0.7423, 0.8455], ["O", 0.5695, 0.7633, 0.7575], ["Al", 0.9699, 0.4831, 0.589], ["Zr", 0.2677, 0.758, 0.5235], ["N", 0.6155, 0.0468, 0.7487], ["Al", 0.3717, 0.3538, 0.767], ["O", 0.7781, 0.5338, 0.4168], ["O", 0.9987, 0.1199, 0.7776], ["O", 0.5868, 0.3519, 0.6612], ["O", 0.2611, 0.0392, 0.4177], ["N", 0.7779, 0.4742, 0.8482], ["O", 0.4355, 0.5263, 0.5315], ["O", 0.5166, 0.4338, 0.7955], ["O", 0.7541, 0.2079, 0.4797], ["Al", 0.1772, 0.5535, 0.3129], ["N", 0.1105, 0.3769, 0.4364], ["O", 0.2348, 0.6245, 0.3776], ["Al", 0.9947, 0.6751, 0.5049], ["Zr", 0.9534, 0.5626, 0.3852], ["Al", 0.6552, 0.0301, 0.6815], ["O", 0.3242, 0.8498, 0.4456], ["Al", 0.2783, 0.1112, 0.6948], ["O", 0.8366, 0.3732, 0.5462], ["Al", 0.8697, 0.2991, 0.6607], ["O", 0.5527, 0.2214, 0.7984], ["O", 0.1334, 0.2744, 0.6557], ["Al", 0.905, 0.9749, 0.3749], ["O", 0.0164, 0.4921, 0.332], ["O", 0.7832, 0.9567, 0.3286], ["O", 0.6137, 0.1842, 0.5729], ["O", 0.4759, 0.2843, 0.5754], ["Zr", 0.7972, 0.976, 0.6032], ["Zr", 0.4201, 0.0761, 0.5883], ["O", 0.0354, 0.8879, 0.6089], ["O", 0.6007, 0.5983, 0.4498], ["O", 0.7581, 0.9702, 0.8207], ["O", 0.3852, 0.4225, 0.6244], ["O", 0.5667, 0.8872, 0.4598], ["Al", 0.472, 0.4676, 0.4146], ["N", 0.3046, 0.4469, 0.745], ["O", 0.7122, 0.1938, 0.6726], ["Al", 0.6859, 0.4525, 0.3616], ["Zr", 0.9954, 0.1166, 0.6954], ["N", 0.8245, 0.56, 0.3207], ["O", 0.1645, 0.4057, 0.318], ["O", 0.4701, 0.845, 0.826], ["O", 0.991, 0.0851, 0.6092], ["Al", 0.4024, 0.1621, 0.8281], ["O", 0.7645, 0.803, 0.6325], ["Zr", 0.8108, 0.1279, 0.7752], ["Zr", 0.3921, 0.6346, 0.7267], ["N", 0.9528, 0.192, 0.5054], ["O", 0.2217, 0.6581, 0.2633], ["O", 0.9399, 0.2625, 0.7166], ["Zr", 0.7608, 0.026, 0.4618], ["N", 0.3127, 0.6434, 0.4864], ["O", 0.5923, 0.0514, 0.3051], ["Zr", 0.6558, 0.564, 0.835], ["O", 0.2871, 0.198, 0.7974], ["Zr", 0.7559, 0.518, 0.6859], ["Al", 0.6041, 0.8321, 0.8204], ["Zr", 0.9657, 0.6239, 0.8175], ["Zr", 0.0816, 0.8288, 0.686], ["Al", 0.4725, 0.964, 0.4647], ["O", 0.0037, 0.6335, 0.5691], ["Zr", 0.0916, 0.2018, 0.4615], ["Al", 0.2478, 0.5355, 0.4291], ["Al", 0.2741, 0.7672, 0.6548], ["Zr", 0.1752, 0.9405, 0.3454], ["N", 0.865, 0.7086, 0.5038], ["O", 0.3788, 0.1156, 0.3285], ["Zr", 0.9563, 0.3674, 0.4778], ["O", 0.0045, 0.1416, 0.3896], ["O", 0.3948, 0.5525, 0.4147], ["N", 0.1156, 0.0292, 0.7145], ["Zr", 0.0542, 0.2864, 0.5818], ["O", 0.8721, 0.2062, 0.3068], ["O", 0.8371, 0.4284, 0.6387], ["N", 0.8269, 0.9181, 0.438], ["O", 0.7043, 0.0207, 0.5413], ["O", 0.5702, 0.4977, 0.9012], ["Al", 0.7246, 0.5759, 0.4723], ["O", 0.7949, 0.2468, 0.8163], ["N", 0.3797, 0.3097, 0.4481], ["O", 0.1963, 0.2576, 0.5416], ["Zr", 0.005, 0.3108, 0.3542], ["Zr", 0.6782, 0.382, 0.5763], ["O", 0.0669, 0.9638, 0.8295], ["O", 0.9087, 0.6939, 0.6689], ["O", 0.4282, 0.231, 0.8882], ["H", 0.8407, 0.5198, 0.2892], ["H", 0.4068, 0.968, 0.2093], ["H", 0.8072, 0.8411, 0.2221], ["H", 0.7827, 0.9073, 0.2979], ["H", 0.7747, 0.4572, 0.8871], ["H", 0.3495, 0.9569, 0.8579], ["H", 0.5099, 0.4062, 0.8983], ["H", 0.4719, 0.2091, 0.9133]]}, "definitions": "The barrier for holes is the channel's valence edge less the insulator's, and that for electrons is the insulator's conduction edge less the channel's. By our own rule, the glass's valence edge passes over one filled level for every 20 anions, which in oxides usually puts it 0.2 to 0.7 eV under the highest, and with nitrogen can put it further. Its conduction edge passes over up to as many empty levels that are spread over fewer than ten atoms.", "run_times": ["r²SCAN and HSE06 on the channel in our DFT code, 2 runs (3 to 12 atoms): 17 to 235 s each on 16 vCPUs (AMD EPYC, Intel Xeon).", "melt, quench and vibrations of the glass with PET-MAD, 6 runs (114 atoms): 2,313 to 2,635 s each on 4 vCPUs (AMD EPYC).", "r²SCAN relaxation of the glass in our DFT code, 6 runs (114 atoms): 119 to 658 s each on 16 vCPUs (AMD EPYC).", "levels of the glass in our DFT code, once with HSE06 and twice with dielectric-dependent PBE0, 6 runs (114 atoms): 182 to 425 s each on 16 vCPUs (AMD EPYC, Intel Xeon).", "melt and quench of the film with PET-MAD, 16 runs (167 atoms): 1,622 to 3,018 s each on 4 vCPUs (AMD EPYC, Intel Xeon).", "relaxation of the sheet on the film with PET-MAD and D3, 16 runs (203 atoms): 505 to 821 s each on 4 vCPUs (AMD EPYC).", "r²SCAN+rVV10 relaxation of the stack in our DFT code, 16 runs (203 atoms): 122 to 221 s each on 16 vCPUs (AMD EPYC, Intel Xeon)."]}